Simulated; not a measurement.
{"formula": "V2RhIr", "space_group": "P4/mmm", "property": "relaxed structure and formation energy", "method": {"name": "r²SCAN", "program": "dft", "known_error": "On alloys and other crystals with few anions or none in our tests, it missed measured formation enthalpies by 0.05 eV per atom and volumes by 1.5% on average. Its competing phases and elements may have used any of our builds. Put on one zero, their energies agreed within 0.13 meV per atom in nine of ten, but about one magnetic run in fifty ended in another state."}, "notes": ["A learned potential took the relaxation's first steps, and DFT finished it. No distortion of lower symmetry was looked for, except any that an order of spins or orbitals brings, so the crystal may be unstable against one.", "The values with spin–orbit coupling rest on a further run, with no atom moved. All the others leave it out.", "The hull is built from a list of measured and predicted phases of these elements, in the same method. Most of those were relaxed by a learned potential and then loosely by DFT, which in a few left the potential's cell as it was.", "In our tests the cohesive energies of 22 transition metals missed by 0.4 eV per atom on average, and a compound carries its elements' errors in proportion.", "The states at the Fermi level are averaged over about 0.1 eV.", "The formation energy is relative to bcc V, fcc Rh and fcc Ir.", "Our list of phases has no other structure of this formula, so none was compared."], "caution": "Some of these results are doubtful; see the notes after them.", "values": {"formation_energy_eV_per_atom": -0.479, "energy_above_hull_meV_per_atom": 51, "cohesive_energy_eV_per_atom": 5.96, "band_gap_eV": 0.0, "states_at_fermi_level_per_eV_per_atom": 1.02, "unenhanced_sommerfeld_coefficient_mJ_per_K2_per_mol_of_atoms": 2.41, "density_g_per_cm3": 12.18, "volume_Å3_per_atom": 13.53, "magnetic_order": "none", "kind_of_order_is_decided_in_this_method": false, "list_of_orders": [{"order": "spins opposed in none of the V–V pairs at 2.75 Å and half at 3.61 Å (0.8 μB on V)", "energy_meV_per_magnetic_atom": -3.8}, {"order": "parallel spins (0.7 μB on V)", "energy_meV_per_magnetic_atom": 0}, {"order": "spins opposed in none of the V–V pairs at 2.75 Å and all at 3.61 Å (0.8 μB on V)", "energy_meV_per_magnetic_atom": 0.5}, {"order": "no moments", "energy_meV_per_magnetic_atom": 0.6}], "formation_energy_with_spin_orbit_eV_per_atom": -0.479, "band_gap_with_spin_orbit_eV": 0.0, "states_at_fermi_level_with_spin_orbit_per_eV_per_atom": 1.03, "dimensions_of_bonding": 3, "is_polar": false, "nearest_neighbours_Å": {"V–Ir": 2.65, "V–Rh": 2.65}, "neighbours": {"V": "4 Ir at 2.65 Å, 4 Rh at 2.65 Å and 4 V at 2.73 Å [cuboctahedron]", "Rh": "8 V at 2.65 Å and 4 Rh at 2.73 Å [cuboctahedron]", "Ir": "8 V at 2.65 Å and 4 Ir at 2.73 Å [cuboctahedron]"}, "shortest_distances_of_other_pairs_Å": {"Rh–Ir": 3.63}, "lowest_mixture_of_other_formulas": [{"formula": "V3Ir", "space_group": "Pm-3n", "share_of_atoms": 0.333, "formation_energy_eV_per_atom": -0.563, "structure_is_from": "the Materials Project"}, {"formula": "VIr", "space_group": "Cmmm", "share_of_atoms": 0.333, "formation_energy_eV_per_atom": -0.605, "structure_is_from": "the Materials Project"}, {"formula": "VRh3", "space_group": "P6_3/mmc", "share_of_atoms": 0.333, "formation_energy_eV_per_atom": -0.424, "structure_is_from": "the Materials Project"}], "energy_above_that_mixture_meV_per_atom": 51}, "structure": {"cell": {"a": 2.731, "c": 7.258}, "sites": [["V", "2g", 0, 0, 0.2505], ["Rh", "1c", 0.5, 0.5, 0], ["Ir", "1d", 0.5, 0.5, 0.5]], "relaxed_in": "r²SCAN", "before_relaxation": {"source": "a calculated one from the Alexandria database", "space_group": "P4/mmm", "cell": {"a": 2.742, "c": 7.363}, "sites": [["V", "2g", 0, 0, 0.2508], ["Rh", "1c", 0.5, 0.5, 0], ["Ir", "1d", 0.5, 0.5, 0.5]]}}, "notes_on_the_results": {"notes": ["The VRh₃ in the mixture lies 9 meV per atom below a measured form, which is in space group Pm-3m (COD 1523066).", "The magnetic order is undecided, since the lowest states are too close to rank with confidence. One of them has a net moment of 1.5 μB per formula unit, and the values are for another.", "This is the lowest state found from 13 collinear starts. The list's distances and energies, per V, are from rougher runs with fewer k-points, on the structure relaxed from parallel spins. With the two compared states relaxed and with the full k-points, this state lies 0.4 meV per V below parallel spins. The list leaves out further states, from +2.5 up."]}, "run_times": {"relaxation_and_ground_state": ["The learned potential PET-OMat, first guess at the structure, which DFT may not use (4 atoms): 10 s on 4 vCPUs (AMD EPYC).", "r²SCAN single point, 17 runs: from 3 s (4 atoms, 196 k-points, spin-polarised) to 17 s (8 atoms, 400 k-points, spin-polarised, light settings) on 4 vCPUs (AMD EPYC), summing to 2.6 min.", "r²SCAN single point, 3 runs (8 atoms, spin-polarised): from 11 s (780 k-points) to 23 s (1,944 k-points) on 16 vCPUs, summing to 52 s.", "r²SCAN relaxation, 4 runs (4 atoms, 726 k-points, spin-polarised, 5 steps): 8 to 14 s each on 4 vCPUs (AMD EPYC), summing to 42 s.", "r²SCAN relaxation, 7 runs (spin-polarised): from 10 s (4 atoms, 3,888 k-points, 4 steps) to 31 s (4 atoms, 3,888 k-points, 5 steps) on 16 vCPUs, summing to 1.7 min.", "r²SCAN single point with band energies (4 atoms, 784 k-points, bands at 355 k-points): 6 s on 4 vCPUs (AMD EPYC).", "r²SCAN single point with density of states (4 atoms, 3,200 k-points): 7 s on 4 vCPUs (AMD EPYC).", "r²SCAN+SOC single point with density of states (4 atoms, 3,200 k-points): 14 s on 16 vCPUs (Intel Xeon).", "Together these used 60 vCPU-minutes."]}}